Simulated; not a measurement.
{"formula": "K5AuP2", "space_group": "P6_3/mmc", "property": "point defect", "of": {"defect": "Ba on K's site", "site": ["K", "4f", "1/3", "2/3", 0.049]}, "method": {"name": "r²SCAN+rVV10 supercell at one k-point, searched from several starting structures in PBEsol, corrected for its size, and set against HSE06's band edges", "program": "VASP 6.6.1, with our DFT code for the band edges and the permittivity, and pydefect 0.10.1 for the correction"}, "notes": ["Charges from +1 to −1 were calculated, in a supercell of 48 atoms whose images lie 9.7 Å apart. There, at one mean-value k-point, away from Γ, VASP relaxed 14 defect structures with PBEsol, and then, with r²SCAN+rVV10, the best at each charge that the defect held. A relaxation stops, often at its first step in the second functional, once it is predicted to gain under 4 meV more in the first or 8 meV in the second, and that gain is counted. One that runs out of steps may have up to 50 meV left. The size correction (after Kumagai and Oba) uses a static permittivity of 7.5 to 19.8 by axis. Of three sites it is on the one that is lowest at a charge of +1, by 0.23 and 0.60 eV in PBEsol. Its other charges were started only there, and on another site its levels may differ.", "Only the nearest neighbours are listed, so longer bonds may be left out."], "caution": "Some of these results are doubtful; see the notes after them.", "structure": {"cell": {"a": 5.597, "c": 18.645}, "sites": [["K", "2c", "1/3", "2/3", 0.25], ["K", "4e", 0, 0, 0.1466], ["K", "4f", "1/3", "2/3", 0.049], ["Au", "2d", "1/3", "2/3", 0.75], ["P", "4f", "1/3", "2/3", 0.6221]], "relaxed_in": "r²SCAN+rVV10", "starting_structure": "a measured one from the Crystallography Open Database"}, "values": {"stable_charges": null, "transition_levels": null, "formation_energy_with_fermi_level_at_valence_band_top_eV": null, "formation_energy_with_fermi_level_in_mid_gap_eV": null}, "ground_state": {"method": "r²SCAN+rVV10", "program": "our DFT code", "energy_above_hull_meV_per_atom": 0, "magnetic_order": "none"}, "notes_on_the_results": {"notes": ["The band edges are HSE06's, by our DFT code, 1.2 eV apart. Aligned by the mean electrostatic potential, HSE06's valence-band top lies 0.28 eV below r²SCAN+rVV10's, and its conduction-band bottom 0.13 eV above r²SCAN+rVV10's, whose gap is 0.83 eV with the supercell's settings. These values leave out spin–orbit coupling, which hardly changes the ground state's gap. Unless it is said below, a deep level stays put while those edges move, so its depth changes by that edge's shift.", "The defect's levels aren't settled, since at a charge of −1 the whole cell rearranged. Started from the same rearrangement, the perfect supercell gains nothing that matters in PBEsol, so the rearrangement is the defect's own, and reaches too far for this cell.", "The study goes on without counting those runs of the defect, so none of the numbers below is settled. As the Fermi level rises through the gap, the defect's charge goes from +1 to 0. (+1/0) is shallow: no deeper state of its electron was found, and a hydrogen-like model with a calculated band mass of 0.32 free-electron masses binds it by roughly 0.041 eV.", "At a charge of +1, it has 4 P at 3.10 to 3.29 Å and 7 K at 3.83 to 3.90 Å, where K had 4 P at 3.19 to 3.51 Å and 7 K at 3.71 to 3.75 Å.", "Formation energy, not settled: 0.17 eV with the Fermi level in mid-gap (−0.45 eV at the valence-band top and 0.74 eV at the conduction-band bottom), under the conditions of growth that favour the defect most, with chemical potentials, counted from the elements at 0 K, of −1.14 eV for Ba and 0.00 eV for K, in equilibrium with elemental K, solid K₂AuP from the Materials Project and solid KBaP from our own calculations. Where the energy is below zero, the defect would form until it had moved the Fermi level.", "At a charge of −1 at least one starting structure didn't settle, or rearranged the whole cell, and is left out.", "These further numbers aren't settled. Another state at a charge of −1 isn't counted, since the whole cell rearranged. If it is counted, then by r²SCAN+rVV10's own states, at +1, 0 and −1, the uncounted state at a charge of −1 misses being stable by 0.82 eV. A carrier in a wide orbital is counted from its band edge there, and moves with it from r²SCAN to HSE06. The energy of so spread an electron depends on the cell. At its one k-point, the perfect crystal's lowest empty level lies 0.73 eV above the conduction-band bottom.", "The remaining notes are on the crystal's structure and ground state.", "At its size, the gap in r²SCAN+rVV10 is typically 20 to 40% too narrow, by our tests, and can be under half the real one."], "on_the_method": {"known_error": "Twenty donors' levels were 0.15 eV from measured ones on average, but the seven deeper than 0.1 eV were 0.4 off and the worst 1.4; formation energies were 0.5 eV off for Schottky and Frenkel pairs, nearly all in halides, and a like calculation of neutral oxygen vacancies was 0.8 eV off."}}, "run_times": {"this_property": ["Our DFT code, r²SCAN single point, 2 runs (16 atoms): 14 s (32 k-points) and 22 s (98 k-points) on 4 vCPUs (AMD EPYC).", "Our DFT code, r²SCAN single point with band energies (16 atoms, 72 k-points, bands at 47 k-points): 10 s on 16 vCPUs (AMD EPYC).", "Our DFT code, r²SCAN single point with band energies (16 atoms, 72 k-points, bands at 8 k-points): 22 s on 4 vCPUs (AMD EPYC).", "Our DFT code, HSE06 single point with band energies (16 atoms, 50 k-points, bands at 1 k-point): 73 s on 32 vCPUs (AMD EPYC).", "Our DFT code, r²SCAN single point with band energies (16 atoms, 54 k-points, bands at 4 k-points): 12 s on 4 vCPUs (AMD EPYC).", "Our DFT code, r²SCAN DFPT Γ-point phonons, permittivity and Born charges with their ground state (16 atoms, 72 k-points, further k-points of its own for the field's response): 91 s on 16 vCPUs (AMD EPYC).", "Our DFT code, r²SCAN DFPT Γ-point phonons with their ground state (16 atoms, 243 k-points): 1.7 min on 16 vCPUs (AMD EPYC).", "pydefect, finite-size charge corrections, 15 runs: 2 to 3 s each on 4 vCPUs (AMD EPYC), summing to 44 s.", "Its runs, timed or not, include those on the perfect crystal, and any on an element, but not those behind its hull of competing phases."]}}